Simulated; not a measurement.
{"formula": "CaMgSb2", "space_group": "Pnma", "property": "plasma frequency and Fermi velocity", "method": {"name": "r²SCAN+rVV10", "program": "The DFT code and BoltzTraP2 26.3.1", "known_error": "In our tests on 28 metals, its plasma frequencies missed the measured ones by 13% in the median and were mostly too high, most of all in the magnets Fe and FeSn, at 1.7 and 2.6 times the measured."}, "notes": ["BoltzTraP2 interpolated the bands from 11340 irreducible k-points. The sums over the Fermi surface are at 300 K, without spin–orbit coupling. The plasma frequency is Drude's, unscreened. All electrons are taken to have one mean free path λ, which isn't calculated. Correlations that make electrons heavier are left out."], "caution": "Some of these results are doubtful; see the notes after them.", "structure": {"cell": {"a": 22.637, "b": 4.392, "c": 4.436}, "sites": [["Ca", "4c", 0.1088, 0.25, 0.2273], ["Mg", "4c", 0.2503, 0.25, 0.7292], ["Sb", "4c", 0.0017, 0.25, 0.7174], ["Sb", "4c", 0.331, 0.25, 0.2291]], "relaxed_in": "r²SCAN+rVV10", "starting_structure": "a calculated one from the Alexandria database"}, "values": {"plasma_frequency_eV": 1.26, "rms_fermi_velocity_1e5_m_per_s": 4.43, "resistivity_times_mean_free_path_1e-16_ohm_m2": 215, "lowest_plasma_frequency_eV": 0.21, "highest_plasma_frequency_eV": 2.02, "resistivity_times_mean_free_path_along_best_axis_1e-16_ohm_m2": 97.7, "resistivity_times_mean_free_path_along_worst_axis_1e-16_ohm_m2": null}, "ground_state": {"method": "r²SCAN+rVV10", "program": "dft", "energy_above_hull_meV_per_atom": 43, "magnetic_order": "none"}, "notes_on_the_results": {"notes": ["The plasma frequency is 2.02 eV along b, 0.82 along c and 0.21 along a, with a root mean square of 1.26. On their own k-mesh, these sums have 0.086 states per eV and atom at the Fermi level.", "The resistivity times λ is 97.7 × 10⁻¹⁶ Ω m² along b, 358 along c and 1100 along a, with a harmonic mean of 215. A product of over 999 isn't given as a value, since it is only rough, and the k-mesh's noise can make it far too low.", "In this method it has few carriers, whose number rests on a slight overlap of the bands, so these figures are only rough.", "The remaining notes are on the crystal's structure and ground state.", "The ground state's bands, in r²SCAN+rVV10, touch or overlap only slightly, and that functional can close a real gap."]}, "run_times": {"this_property": ["r²SCAN+rVV10 single point with band energies, 22 runs (16 atoms, 50 k-points): from 20 s (bands at 108 k-points) to 4.9 min (bands at 1,417 k-points) on 16 vCPUs (Intel Xeon), summing to 47 min.", "BoltzTraP2, band interpolation and Boltzmann transport, 5 runs (16 atoms, 6 bands): from 4 s (50 irreducible k-points) to 11 s (1,568 irreducible k-points) on 4 vCPUs (AMD EPYC), summing to 30 s.", "BoltzTraP2, band interpolation and Boltzmann transport, 2 runs (16 atoms, 6 bands): 47 s (4,074 irreducible k-points) and 7.5 min (11,340 irreducible k-points) on 32 vCPUs (AMD EPYC).", "Together these used 17 vCPU-hours."]}}